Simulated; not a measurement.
{"formula": "Th3AgC", "space_group": "Cmcm", "property": "optical response and colour of a metal", "method": {"name": "r²SCAN", "program": "dft", "known_error": "In our tests on 21 metals, its reflectance near 633 nm missed the measured one by 4 percentage points in the median, but by 19 to 28 in copper, TiN and AuAl₂, and in an earlier test by 38 in VN."}, "notes": ["The spectrum is that of independent particles, without local fields or spin–orbit coupling. The free electrons' damping isn't calculated, but taken as 0.1 eV. The transitions between bands are smeared by 0.1 eV, and their lifetimes, which would smooth peaks and dips, are left out.", "A reflectance is a flat surface's at normal incidence, and the colour is that of its mirror reflection in daylight. They and ε are means over polarisations. The film is free-standing and has that mean ε, and the sunlight is AM1.5G. The sphere is far smaller than the wavelength, and a value for a range is a mean over photon energy.", "r²SCAN puts the filled d bands of Ag too high, so any transitions from them begin too low, in a true metal by some tenths of an eV.", "The lowest plasmon is taken as the first energy at which ε₁ rises through zero with an ε₂ under 2, or under 5 if that zero is sharp. The strongest peak of energy loss can lie far higher. Over 8 eV ε₁ often grazes zero, so the plasmon can be many eV wide, and another zero could have counted. Its energy hasn't been tested against measurement."], "structure": {"cell": {"a": 3.775, "b": 12.916, "c": 10.261}, "sites": [["Th", "4c", 0, 0.052, 0.25], ["Th", "8f", 0, 0.3722, 0.0491], ["Ag", "4c", 0, 0.7519, 0.25], ["C", "4a", 0, 0, 0]], "relaxed_in": "r²SCAN", "starting_structure": "a calculated one from the Open Quantum Materials Database"}, "values": {"unscreened_plasma_energy_of_free_electrons_eV": 3.35, "least_unscreened_plasma_energy_over_polarisations_eV": 2.99, "polarisation_of_plasmon_and_onset": "along b", "lowest_plasmon_eV": 13.28, "interband_onset_eV": null, "reflectance_percent": {"450 nm": 58, "550 nm": 60, "633 nm": 65, "650 nm": 66}, "permittivity_at_633_nm": {"ε1": -10, "ε2": 21}, "interband_ε2": {"0.5 eV": 77, "0.75 eV": 59, "1 eV": 50, "1.25 eV": 42, "1.5 eV": 35, "2 eV": 20, "3 eV": 11, "5 eV": 5.2}, "plasmonic_quality_−ε1/ε2_at_633_nm": 0.48, "colour_CIELAB": {"L*": 82, "a*": 2, "b*": 3, "C*": 4}, "sunlight_absorbed_by_an_opaque_piece_percent": 35, "daylight_through_a_10_nm_film_percent": 24, "width_of_hyperbolic_range_eV": 0.0, "absorption_of_a_small_sphere_in_water_um2_per_um3": {"400 to 700 nm": 18, "700 to 1350 nm": 3.8}, "mean_interband_ε2_from_800_to_2500_nm": 51}, "ground_state": {"method": "r²SCAN", "program": "dft", "energy_above_hull_meV_per_atom": 0, "magnetic_order": "none"}, "notes_on_the_results": {"notes": ["The free electrons' plasma energy is 3.35 eV (3.0 along a, 3.9 along b and 3.1 along c). The plasmon is given for light polarised along b, where the crystal conducts best. That polarisation's ε₁ first rises through zero at 5.26 eV, but with an ε₂ of 4.4 that is too damped to count as a plasmon. With such a loss a zero counts only if its width is under a fifth of its energy, and this one's width is 1.31 eV. The lowest zero that is sharp, or has little loss, is the plasmon at 13.28 eV.", "Up to 8 eV, the mean ε₂ of the transitions between bands has a local peak of 6.5 at 5.8 eV. For light polarised along b, the ε₂ of the transitions between bands is already over 1 at 0.3 eV, the lowest energy that is looked at, so no onset is given. A clear window, in which it stays under 1 just above the plasmon, is looked for only where the plasmon lies under 5 eV.", "At 633 nm, depending on the polarisation, it reflects 64% along a, 64% along b and 67% along c, a contrast of 2 points by the unrounded values.", "Between 0.5 and 5 eV, a small sphere of it in water absorbs with its most prominent peak at 4.92 eV, where its cross-section for each volume is 85 μm² per μm³ and ε is −1.5 + 5.2i for the polarisation that absorbs most. The sphere's plasmon needs ε₁ near −3.5 and a small ε₂.", "From 5.27 eV to 5.84 eV, ε₁ is negative for one polarisation and positive for another, and that is the widest of several such stretches. But to count as hyperbolic it has to be larger in size than ε₂ in both, and no such range is 0.05 eV wide. Within that stretch it comes nearest at 5.35 eV, where ε is −0.63 + 5.6i along a, 0.56 + 4.6i along b and 0.13 + 4.9i along c."]}, "run_times": {"this_property": ["r²SCAN single point with independent-particle optics (10 atoms, 288 k-points, 144-point k-mesh for the optics, 203 bands, k·p interpolation between the k-points): 3.4 min on 4 vCPUs (Intel Xeon)."]}}